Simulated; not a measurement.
{"formula": "Li2ScHfPd2In2", "space_group": "P-4m2", "property": "optical response and colour of a metal", "method": {"name": "r²SCAN", "program": "dft", "known_error": "In our tests on 21 metals, its reflectance near 633 nm missed the measured one by 4 percentage points in the median, but by 19 to 28 in copper, TiN and AuAl₂, and in an earlier test by 38 in VN."}, "notes": ["The spectrum is that of independent particles, without local fields or spin–orbit coupling. The free electrons' damping isn't calculated, but taken as 0.1 eV. The transitions between bands are smeared by 0.1 eV, and their lifetimes, which would smooth peaks and dips, are left out.", "A reflectance is a flat surface's at normal incidence, and the colour is that of its mirror reflection in daylight. They and ε are means over polarisations. The film is free-standing and has that mean ε, and the sunlight is AM1.5G. The sphere is far smaller than the wavelength, and a value for a range is a mean over photon energy. The dip is the lowest clear local minimum from 390 to 750 nm, and its place is only rough.", "The lowest plasmon is taken as the first energy at which ε₁ rises through zero with an ε₂ under 2, or under 5 if that zero is sharp. The strongest peak of energy loss can lie far higher."], "structure": {"cell": {"a": 4.607, "c": 6.488}, "sites": [["Li", "2g", 0, 0.5, 0.2469], ["Sc", "1a", 0, 0, 0], ["Hf", "1c", 0.5, 0.5, 0.5], ["Pd", "2g", 0, 0.5, 0.7426], ["In", "1b", 0.5, 0.5, 0], ["In", "1d", 0, 0, 0.5]], "relaxed_in": "r²SCAN", "starting_structure": "a calculated one from the Open Quantum Materials Database"}, "values": {"unscreened_plasma_energy_of_free_electrons_eV": 2.67, "least_unscreened_plasma_energy_over_polarisations_eV": 2.41, "polarisation_of_plasmon_and_onset": "across c", "lowest_plasmon_eV": 0.83, "interband_onset_eV": null, "width_of_clear_window_above_plasmon_eV": 0.0, "reflectance_percent": {"450 nm": 49, "550 nm": 45, "633 nm": 52, "650 nm": 52}, "permittivity_at_633_nm": {"ε1": 9.0, "ε2": 23}, "dip_in_reflectance": {"wavelength_nm": 510, "reflectance_percent": 42}, "interband_ε2": {"0.5 eV": 14, "0.75 eV": 3.0, "1 eV": 1.4, "1.25 eV": 1.6, "1.5 eV": 8.9, "2 eV": 21, "3 eV": 15, "5 eV": 11}, "colour_CIELAB": {"L*": 74, "a*": 7, "b*": -3, "C*": 8}, "sunlight_absorbed_by_an_opaque_piece_percent": 54, "daylight_through_a_10_nm_film_percent": 26, "width_of_hyperbolic_range_eV": 0.0, "absorption_of_a_small_sphere_in_water_um2_per_um3": {"400 to 700 nm": 11, "700 to 1350 nm": 1.9}, "mean_interband_ε2_from_800_to_2500_nm": 4.0}, "ground_state": {"method": "r²SCAN", "program": "dft", "energy_above_hull_meV_per_atom": 0, "magnetic_order": "none"}, "notes_on_the_results": {"notes": ["The free electrons' plasma energy is 2.67 eV (2.8 across c and 2.4 along c). The plasmon is given for light polarised across c, where the crystal conducts best. With the transitions between bands, the lowest plasmon lies at 0.83 eV, where that polarisation's ε₁ rises through zero and ε₂, with the free electrons' part, is 3.2. With such a loss a zero counts only if its width is under a fifth of its energy, and this one's width is 0.12 eV, which depends on the assumed damping. By axis, the lowest plasmons are: 0.83 eV across c and 0.88 eV along c.", "Up to 8 eV, the mean ε₂ of the transitions between bands has local peaks of 25 at 1.9 eV, 24 at 2.8 eV and 17 at 4.5 eV. For light polarised across c, the ε₂ of the transitions between bands is already over 1 at 0.3 eV, the lowest energy that is looked at, so no onset is given. It is over 1 at the plasmon, so no clear window, in which it would stay under 1, opens there.", "Between 0.5 and 5 eV, a small sphere of it in water absorbs with its most prominent peak at 0.78 eV, where its cross-section for each volume is 18 μm² per μm³ and ε is −2.5 + 3.7i for the polarisation that absorbs most. By 5 eV that cross-section has risen further, to 49. The sphere's plasmon needs ε₁ near −3.5 and a small ε₂.", "From 3.54 eV to 3.89 eV, ε₁ is negative for one polarisation and positive for another, and that is the widest of several such stretches. But to count as hyperbolic it has to be larger in size than ε₂ in both, and no such range is 0.05 eV wide. Within that stretch it comes nearest at 3.80 eV, where ε is −0.57 + 11i across c and 1.1 + 11i along c."]}, "run_times": {"this_property": ["r²SCAN single point with independent-particle optics (8 atoms, 490 k-points, 245-point k-mesh for the optics, 115 bands, k·p interpolation between the k-points): 91 s on 4 vCPUs (Intel Xeon)."]}}